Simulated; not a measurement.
{"formula": "La2PdSi3", "space_group": "P6/mmm", "property": "optical response and colour of a metal", "method": {"name": "r²SCAN", "program": "dft", "known_error": "In our tests on 21 metals, its reflectance near 633 nm missed the measured one by 4 percentage points in the median, but by 19 to 28 in copper, TiN and AuAl₂, and in an earlier test by 38 in VN."}, "notes": ["The spectrum is that of independent particles, without local fields or spin–orbit coupling. The free electrons' damping isn't calculated, but taken as 0.1 eV. The transitions between bands are smeared by 0.1 eV, and their lifetimes, which would smooth peaks and dips, are left out.", "A reflectance is a flat surface's at normal incidence, and the colour is that of its mirror reflection in daylight. They and ε are means over polarisations. The film is free-standing and has that mean ε, and the sunlight is AM1.5G. The sphere is far smaller than the wavelength, and a value for a range is a mean over photon energy.", "r²SCAN misplaces the f levels of La, so the transitions from or to them are unreliable.", "The lowest plasmon is taken as the first energy at which ε₁ rises through zero with an ε₂ under 2, or under 5 if that zero is sharp. The strongest peak of energy loss can lie far higher. Over 8 eV ε₁ often grazes zero, so the plasmon can be many eV wide, and another zero could have counted. Its energy hasn't been tested against measurement."], "caution": "The crystal's structure or ground state is in some doubt; see the notes after the results.", "structure": {"cell": {"a": 8.319, "c": 4.412}, "sites": [["La", "1a", 0, 0, 0], ["La", "3f", 0.5, 0, 0], ["Pd", "2d", "1/3", "2/3", 0.5], ["Si", "6m", 0.1654, 0.3308, 0.5]], "relaxed_in": "r²SCAN", "starting_structure": "a guess, made by putting other elements into another crystal's structure, and relaxing or resizing it with learned potentials"}, "values": {"unscreened_plasma_energy_of_free_electrons_eV": 2.88, "polarisation_of_plasmon_and_onset": "none, as they are those of the mean ε", "lowest_plasmon_eV": 13.84, "interband_onset_eV": null, "reflectance_percent": {"450 nm": 45, "550 nm": 46, "633 nm": 48, "650 nm": 48}, "permittivity_at_633_nm": {"ε1": 4.9, "ε2": 19}, "interband_ε2": {"0.5 eV": 18, "0.75 eV": 18, "1 eV": 19, "1.25 eV": 19, "1.5 eV": 21, "2 eV": 18, "3 eV": 14, "5 eV": 9.4}, "colour_CIELAB": {"L*": 74, "a*": 0, "b*": 1, "C*": 1}, "sunlight_absorbed_by_an_opaque_piece_percent": 51, "daylight_through_a_10_nm_film_percent": 26, "width_of_hyperbolic_range_eV": 0.0, "absorption_of_a_small_sphere_in_water_um2_per_um3": {"400 to 700 nm": 13, "700 to 1350 nm": 5.3}, "mean_interband_ε2_from_800_to_2500_nm": 19}, "ground_state": {"method": "r²SCAN", "program": "dft", "energy_above_hull_meV_per_atom": 0, "magnetic_order": "none"}, "notes_on_the_results": {"notes": ["The mean ε₁ first rises through zero at 0.59 eV, but with an ε₂ of 20 that is too damped to count as a plasmon. The lowest zero that is sharp, or has little loss, is the plasmon at 13.84 eV.", "Up to 8 eV, the mean ε₂ of the transitions between bands has a local peak of 21 at 1.6 eV. It is already over 1 at 0.3 eV, the lowest energy that is looked at, so no onset is given. A clear window, in which it stays under 1 just above the plasmon, is looked for only where the plasmon lies under 5 eV.", "At 633 nm, by axis, ε is 4.3 + 24i across c and 6.1 + 10i along c. Depending on the polarisation, it reflects 54% across c and 36% along c, a contrast of 18 points.", "The absorption of a small sphere of it in water has no strong, clear peak between 0.5 and 5 eV, but rises to 49 μm² per μm³ by 5 eV. The sphere's plasmon needs ε₁ near −3.5 and a small ε₂.", "From 3.24 eV to 4.21 eV, ε₁ is negative for one polarisation and positive for another, and that is the widest of several such stretches. But to count as hyperbolic it has to be larger in size than ε₂ in both, and no such range is 0.05 eV wide. Within that stretch it comes nearest at 3.68 eV, where ε is −4.0 + 11i across c and 4.9 + 11i along c.", "The remaining notes are on the crystal's structure and ground state.", "Learned potentials relaxed some other structures of this formula and put them higher, and DFT didn't calculate them, so one may still be lower."]}, "run_times": {"this_property": ["r²SCAN single point with independent-particle optics (12 atoms, 270 k-points, 186 bands, k·p interpolation between the k-points): 1.7 min on 4 vCPUs (AMD EPYC)."]}}